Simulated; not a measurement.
{"formula": "Rb2Na12Te7", "space_group": "P-6", "property": "electric field gradients and quadrupole couplings", "method": {"name": "r²SCAN+rVV10", "program": "dft", "known_error": "In our tests on 74 crystals, 83 quadrupole couplings of various elements lay typically 10% from the measured ones, and within 25% four times in five, though small ones can be far off."}, "notes": ["The gradients are for atoms at rest. Vzz is the tensor's principal value of largest size. A coupling is the size of eQVzz/h, for the isotope's tabulated quadrupole moment Q (Stone, IAEA, INDC(NDS)-0833, 2021). A site's number counts its element's sites in the structure's order.", "Spin–orbit coupling is left out, which can move the gradients at and beside Te. In our tests it moved some heavy elements' by next to nothing, and Bi's in Bi₂Se₃ by over half.", "The remaining notes are on the crystal's structure and ground state.", "The gap in r²SCAN+rVV10 is typically 20 to 30% too narrow, by our tests.", "With spin–orbit coupling a gap in r²SCAN+rVV10 is usually too narrow, so it needn't be nearer the real one than the gap without."], "caution": "Some of these results are doubtful; see the notes after them.", "structure": {"cell": {"a": 12.462, "c": 4.855}, "sites": [["Rb", "1a", 0, 0, 0], ["Rb", "1d", "1/3", "2/3", 0.5], ["Na", "3j", 0.096, 0.3921, 0], ["Na", "3j", 0.3891, 0.2136, 0], ["Na", "3k", 0.0541, 0.7687, 0.5], ["Na", "3k", 0.5477, 0.1167, 0.5], ["Te", "1e", "2/3", "1/3", 0], ["Te", "3j", 0.0797, 0.6305, 0], ["Te", "3k", 0.2595, 0.0451, 0.5]], "relaxed_in": "r²SCAN+rVV10", "starting_structure": "a calculated one from the Alexandria database"}, "values": {"sites": {"Rb1": {"Vzz_1e21_V_per_m2": -2.02, "asymmetry": 0.0, "isotope": "87Rb", "quadrupole_coupling_size_MHz": 6.52, "highest_NQR_line_MHz": 3.26}, "Rb2": {"Vzz_1e21_V_per_m2": -2.07, "asymmetry": 0.0, "isotope": "87Rb", "quadrupole_coupling_size_MHz": 6.69, "highest_NQR_line_MHz": 3.34}, "Na1": {"Vzz_1e21_V_per_m2": 0.34, "asymmetry": 0.59, "Vzz_axis": "along c", "isotope": "23Na", "quadrupole_coupling_size_MHz": 0.845, "highest_NQR_line_MHz": 0.446}, "Na2": {"Vzz_1e21_V_per_m2": -0.38, "asymmetry": 0.46, "Vzz_axis": "at right angles to c", "isotope": "23Na", "quadrupole_coupling_size_MHz": 0.953, "highest_NQR_line_MHz": 0.493}, "Na3": {"Vzz_1e21_V_per_m2": 0.2, "asymmetry": 0.79, "Vzz_axis": "at right angles to c", "isotope": "23Na", "quadrupole_coupling_size_MHz": 0.513, "highest_NQR_line_MHz": 0.282}, "Na4": {"Vzz_1e21_V_per_m2": 0.28, "asymmetry": 0.17, "Vzz_axis": "at right angles to c (towards a neighbouring Te)", "isotope": "23Na", "quadrupole_coupling_size_MHz": 0.699, "highest_NQR_line_MHz": 0.351}, "Te1": {"Vzz_1e21_V_per_m2": 5.07, "asymmetry": 0.0}, "Te2": {"Vzz_1e21_V_per_m2": 3.86, "asymmetry": 0.31}, "Te3": {"Vzz_1e21_V_per_m2": 3.12, "asymmetry": 0.84}}}, "ground_state": {"method": "r²SCAN+rVV10", "program": "dft", "energy_above_hull_meV_per_atom": 2, "magnetic_order": "none"}, "notes_on_the_results": {"notes": ["Where the asymmetry is near 1, Vzz's sign and axis say little."]}, "run_times": {"this_property": ["r²SCAN+rVV10 single point with electric field gradients (21 atoms, 72 k-points): 25 s on 16 vCPUs (Intel Xeon)."]}}